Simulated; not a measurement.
{"formula": "TaRuPd2", "space_group": "P4/mmm", "property": "surface energy and work function", "of": {"face": "(1 1 1)", "termination": "TaRuPd2, with TaRuPd2 at 2.25 Å beneath it as cut"}, "method": {"name": "r²SCAN on a slab", "program": "dft", "known_error": "In our r²SCAN tests, work functions were 0.2 eV too low on average and up to 0.7 (37 faces of 16 crystals), and five elements' mean surface energies within 21% of measurement; compounds' are untested."}, "notes": ["The surface stress is rough: in our test on one face of a metal, it went from 0.8 to 1.9 N/m with the mesh and the thickness.", "The cut breaks 15.1 Ru–Pd (2.79 Å), 15.1 Ta–Pd (2.79 Å), 7.6 Pd–Pd (2.71 Å) and 7.6 Ta–Ru (2.71 Å) bonds per nm², for the two new faces together.", "The slab is bare and stoichiometric. A learned potential (PET-OMat) chose its cut and starting positions, from which r²SCAN relaxed it. A reconstruction may have been missed, and no other thickness was tried.", "The values leave out spin–orbit coupling."], "values": {"surface_energy_J_per_m2": 2.21, "work_function_eV": 4.96, "tensile_surface_stress_averaged_over_directions_N_per_m": 2.0, "outer_atoms_move_out_from_slab_middle_A": {"Pd": 0.04, "Ta": -0.2, "Ru": -0.06}}, "structure": {"cell": {"a": 3.828, "c": 4.065}, "sites": [["Ta", "1a", 0, 0, 0], ["Ru", "1c", 0.5, 0.5, 0], ["Pd", "2e", 0, 0.5, 0.5]], "relaxed_in": "r²SCAN", "starting_structure": "a calculated one, made by putting other elements into a structure from the Materials Project or the Crystallography Open Database and relaxing it with the learned potential PET-OMat", "slab": {"atoms": 28, "thickness_A": 15.8, "surface_cell": {"a": 5.41, "b": 5.58, "gamma": 61.0}}}, "ground_state": {"method": "r²SCAN", "program": "dft", "energy_above_hull_meV_per_atom": 57, "magnetic_order": "none"}, "run_times": {"this_property": ["The learned potential PET-OMat, first guess at the structure, which DFT may not use (4 atoms): 8 s on 4 vCPUs (Intel Xeon).", "The learned potential PET-OMat, screening and relaxations of candidate slabs, 3 runs (at most 112 atoms): from 22 s (1 face) to 70 s (13 faces) on 16 vCPUs (Intel Xeon), summing to 1.9 min.", "r²SCAN relaxation in a fixed cell, 2 runs (49 k-points, cell with vacuum, 5 steps): 67 s (28 atoms) and 2.6 min (32 atoms) on 4 vCPUs (Intel Xeon).", "r²SCAN single point, 4 runs: from 12 s (8 atoms, 1,600 k-points) to 94 s (32 atoms, 100 k-points, cell with vacuum) on 4 vCPUs, summing to 3.6 min.", "r²SCAN relaxation in a fixed cell, 3 runs (cell with vacuum): from 20 s (16 atoms, 90 k-points, 4 steps) to 92 s (32 atoms, 49 k-points, 6 steps) on 16 vCPUs (Intel Xeon), summing to 2.3 min.", "r²SCAN single point, 3 runs: from 13 s (4 atoms, 3,570 k-points) to 52 s (16 atoms, 225 k-points, cell with vacuum) on 4 vCPUs (AMD EPYC), summing to 81 s.", "r²SCAN single point, 3 runs: from 15 s (8 atoms, 1,700 k-points) to 97 s (32 atoms, 100 k-points, cell with vacuum) on 16 vCPUs (Intel Xeon), summing to 2.3 min.", "Together these used 2.3 vCPU-hours.", "These runs were for 5 cuts of its faces together."]}}